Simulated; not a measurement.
{"formula": "WBe2", "space_group": "P6_3/mmc", "property": "surface energy and work function", "of": {"face": "(1 0 -1 0)", "termination": "half a plane of Be, with 2 Be at 0.66 Å and W2Be at 1.29 Å beneath it as cut"}, "method": {"name": "r²SCAN on a slab", "program": "dft", "known_error": "In our r²SCAN tests, work functions were 0.2 eV too low on average and up to 0.7 (37 faces of 16 crystals), and five elements' mean surface energies within 21% of measurement; compounds' are untested."}, "notes": ["The surface stress is rough: in our test on one face of a metal, it went from 0.8 to 1.9 N/m with the mesh and the thickness.", "The cut leaves half of one plane on each side, and a face that ends in a whole plane can have very different values.", "The cut breaks 43.2 W–Be (2.60 to 2.61 Å), 30.8 Be–Be (2.25 to 2.27 Å) and 6.2 W–W (2.72 Å) bonds per nm², for the two new faces together.", "The slab is bare and stoichiometric. A learned potential (PET-OMat) chose its cut and starting positions, from which r²SCAN relaxed it. A reconstruction may have been missed, and no other thickness was tried.", "The values leave out spin–orbit coupling."], "values": {"surface_energy_J_per_m2": 3.49, "work_function_eV": 4.77, "tensile_surface_stress_averaged_over_directions_N_per_m": 2.4, "outer_atoms_move_out_from_slab_middle_A": {"Be": -0.16}}, "structure": {"cell": {"a": 4.441, "c": 7.302}, "sites": [["W", "4f", "1/3", "2/3", 0.0628], ["Be", "2a", 0, 0, 0], ["Be", "6h", 0.8298, 0.6596, 0.25]], "relaxed_in": "r²SCAN", "starting_structure": "a calculated one from the Materials Project", "slab": {"atoms": 72, "thickness_A": 11.5, "surface_cell": {"a": 7.3, "b": 8.88, "gamma": 90.0}}}, "ground_state": {"method": "r²SCAN", "program": "dft", "energy_above_hull_meV_per_atom": 0, "magnetic_order": "none"}, "notes_on_the_results": {"notes": ["Another cut of this face gives 3.51 J/m², as the mean of its two sides.", "Another cut of this face gives 3.52 J/m², as the mean of its two sides.", "The remaining notes are on the crystal's structure and ground state.", "An estimate puts this formula's other structure higher. It rests on a stored DFT result in the DFT code's r²SCAN+rVV10, shifted by a fit to the scale of the DFT code's r²SCAN. Only the shift depends on a structure that a learned potential relaxed."]}, "run_times": {"this_property": ["The learned potential PET-OMat, first guess at the structure, which DFT may not use (12 atoms): 8 s on 4 vCPUs (Intel Xeon).", "The learned potential PET-OMat, screening and relaxations of candidate slabs, 3 runs (at most 112 atoms): from 88 s (1 face) to 3.7 min (12 faces) on 16 vCPUs (AMD EPYC), summing to 6.8 min.", "r²SCAN relaxation in a fixed cell, 3 runs (cell with vacuum): from 11 s (24 atoms, 81 k-points, 5 steps) to 39 s (36 atoms, 45 k-points, 5 steps) on 16 vCPUs (AMD EPYC), summing to 73 s.", "r²SCAN single point, 4 runs: from 15 s (12 atoms, 1,521 k-points) to 45 s (12 atoms, 1,768 k-points) on 4 vCPUs, summing to 2.1 min.", "r²SCAN single point, 2 runs (36 atoms, cell with vacuum): 34 s (104 k-points) and 70 s (91 k-points) on 16 vCPUs (Intel Xeon).", "r²SCAN relaxation in a fixed cell, 3 runs (72 atoms, cell with vacuum): from 59 s to 3.2 min (both of those: 25 k-points, 5 steps) on 16 vCPUs (Intel Xeon), summing to 6.3 min.", "r²SCAN single point, 6 runs: from 36 s (24 atoms, 884 k-points) to 3.7 min (72 atoms, 49 k-points, cell with vacuum) on 16 vCPUs (Intel Xeon), summing to 9.3 min.", "Together these used 6.9 vCPU-hours.", "These runs were for 6 cuts of its faces together."]}}